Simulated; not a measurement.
{"formula": "Cs3Fe2Br9", "space_group": "P6_3/mmc", "property": "magnetic ordering temperature, exchange couplings and magnons", "method": {"name": "r²SCAN+U+rVV10 (U = 2.5 eV on Fe) fit to collinear orders' energies, with a classical Monte Carlo", "program": "The DFT code and UppASD 6.0.2", "known_error": "On oxides and fluorides with a U it was mostly too low, and came within a quarter of the measured ordering temperature for 7 of 9 in our first test but only 1 of 11 in a second, where it gave 0.1 to 2 times the measured one, and it was far too high for a ferromagnetic iodide."}, "notes": ["These values belong to the calculated collinear order, which may well not be the real one, and another order would have others.", "The couplings are from the energies of collinear orders, with the relaxed crystal held. 7 runs were made, in cells of up to 56 atoms. The k-meshes have 6 to 18 points.", "The Curie–Weiss temperature is much rougher than an ordering temperature, and can have the wrong sign where couplings compete.", "With the same couplings, quantum spins S would have mean-field and Curie–Weiss temperatures (S + 1)/S times as large as these classical ones.", "With a U the couplings and magnons may still be too strong. Classical spins order too low, which can hide that in the temperature.", "The remaining notes are on the crystal's structure and ground state.", "In our tests on five chlorides and bromides, the gap in r²SCAN with a U was up to 1.5 eV too narrow.", "r²SCAN+U+rVV10 can choose the wrong magnetic order, or give one to a crystal that really has none."], "caution": "Some of these results are doubtful; see the notes after them.", "values": {"neel_temperature_K": null}, "structure": {"cell": {"a": 7.524, "c": 18.628}, "sites": [["Cs", "2b", 0, 0, 0.25], ["Cs", "4f", "1/3", "2/3", 0.0802], ["Fe", "4f", "1/3", "2/3", 0.6548], ["Br", "6h", 0.5113, 0.0226, 0.25], ["Br", "12k", 0.1715, 0.343, 0.5875]], "relaxed_in": "r²SCAN+U+rVV10 (U = 2.5 eV on Fe)", "starting_structure": "a measured one from the Crystallography Open Database"}, "measured": ["The measured magnetic order is antiferromagnetic, down to 2 K, from the magnetic susceptibility (Wei et al., arXiv:1710.07514, 2017).", "The measured Néel temperature is 13 K, by magnetic susceptibility (Wei et al., arXiv:1710.07514, 2017).", "The measured Weiss temperature is −36.1 K, fitted from 50 to 300 K, by magnetic susceptibility (Wei et al., arXiv:1710.07514, 2017).", "A real order can be non-collinear, or repeat over a longer distance than any of the few arrangements that are calculated.", "A measured Weiss temperature is the intercept of a fit, and depends on the range that is fitted and on the crystal field as well as on the exchange."], "ground_state": {"method": "r²SCAN+U+rVV10", "program": "dft", "energy_above_hull_meV_per_atom": 0, "magnetic_order": "antiferromagnetic"}, "notes_on_the_results": {"notes": ["The fit is too poor for any of the figures below to be given as a value. Such a misfit comes from couplings of more than two spins, from orbitals that are filled differently in different orders, or from longer couplings than could be fitted.", "They are fitted to E = −Σ J e·e over pairs of unit vectors, so a positive J favours parallel spins. There are 2 couplings, out to 7.2 Å, which take in those of longer bonds. Of the couplings, 1 is too small to tell from none, and taken as none. The fit misses the energies by 3.4 meV per spin, where those energies span 11 meV per spin. The spins are Fe 5.0 μB, by the orders' net moments.", "The chief couplings in meV, each with the first atom's number of such neighbours and how their spins lie: Fe–Fe −2.27 (3 at 7.22 Å, 67% opposed).", "All of one atom's couplings add up to: Fe +2.27 meV. In such a sum each counts as positive where it favours this order. In the model, parallel spins lie 4.5 meV per spin above this order, with the structure held.", "Cooled in UppASD, the model ends in a spiral or canted state, 2.3 meV per spin below this order. That gain is 66.7% of the cooled state's energy. In that state the Fe–Fe pairs at 7.22 Å that are parallel in this order have a mean cosine of −1.00. The gain is under twice what the fit misses its own energies by, so it doesn't show which state is really lower.", "In a classical Monte Carlo (UppASD) the cooled state orders at 9.1 K, against 26 K in mean field. That state isn't the collinear order that was calculated. In one direction its order has next to no stiffness, since its layers or chains are hardly coupled or since couplings cancel, and a lone layer or chain of such spins never quite orders. So the Monte Carlo's figure is only an estimate: the temperature at which the order spreads across the finite sample that was simulated, or across one of its layers. Whether and where the real crystal orders would depend on its anisotropy and on quantum fluctuations, which are left out. The Curie–Weiss temperature is −26 K."]}, "run_times": {"this_property": ["r²SCAN+U+rVV10 single point, 7 runs (spin-polarised): from 17 s (28 atoms, 18 k-points) to 36 s (56 atoms, 6 k-points) on 16 vCPUs (AMD EPYC), summing to 2.9 min.", "UppASD, classical Heisenberg Monte Carlo temperature scan with the model's ground state (8 spins and 12 couplings per cell, supercells of some thousands of spins): 43 s on 16 vCPUs (AMD EPYC).", "Together these used 57 vCPU-minutes."]}}